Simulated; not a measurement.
{"formula": "Sc3Zr2In4", "space_group": "C2/m", "property": "magnetic ground state among collinear orders", "method": {"name": "r²SCAN", "program": "dft", "known_error": "On metals with no moment on V to Ni or in an f shell in our tests, it told rightly whether a magnet has a net moment or is an antiferromagnet in 4 of 7, gave moments to 7 of 18 that have no magnetic order, and made weak magnets' moments several times too large. Its competing phases and elements may have used any of our builds. Put on one zero, their energies agreed within 0.13 meV per atom in nine of ten, but about one magnetic run in fifty ended in another state."}, "notes": ["The moments are spins alone, and a site's is that within a sphere whose radius is about 0.4 of its atom's shortest bond.", "A label such as Sc1 counts that element's sites, in the structure's order.", "r²SCAN can give a metal moments that are too large, or that the real one lacks, and can choose the wrong order."], "caution": "Some of these results are doubtful; see the notes after them.", "structure": {"cell": {"a": 9.461, "b": 4.555, "c": 9.605, "beta": 100.95}, "sites": [["Sc", "2a", 0, 0, 0], ["Sc", "4i", 0.3268, 0, 0.4301], ["Zr", "4i", 0.3432, 0, 0.7809], ["In", "4i", 0.0012, 0, 0.6602], ["In", "4i", 0.3267, 0, 0.1047]], "relaxed_in": "r²SCAN", "starting_structure": "a calculated one from the Alexandria database"}, "values": {"magnetic_order": "antiferromagnetic", "kind_of_order_is_decided_in_this_method": true, "net_moment_μB_per_formula_unit": 0.0, "site_moments_μB": {"Sc1": [0.42, -0.42], "Sc2": [0.14, -0.14], "Zr": [0.48, -0.48]}, "list_of_orders": [{"order": "the ground state's order (spins opposed in all of the Sc1–Zr pairs at 4.31 Å, none of the Zr–Zr pairs at 4.50 Å, none at 4.58 Å and all at 5.77 Å)", "energy_meV_per_magnetic_atom": -10.0}, {"order": "spins opposed in all of the Sc2–Sc2 pairs at 3.31 Å, all of the Sc1–Zr pairs at 4.31 Å, none of the Zr–Zr pairs at 4.50 Å, none at 4.58 Å and none at 5.77 Å", "energy_meV_per_magnetic_atom": -5.3}, {"order": "spins opposed in none of the Sc1–Zr pairs at 4.31 Å, none of the Zr–Zr pairs at 4.50 Å, none at 4.58 Å and all at 5.77 Å", "energy_meV_per_magnetic_atom": -2.6}, {"order": "parallel spins", "energy_meV_per_magnetic_atom": 0}]}, "ground_state": {"method": "r²SCAN", "program": "dft", "energy_above_hull_meV_per_atom": 74}, "notes_on_the_results": {"notes": ["By their coarse meshes of k-points, the list's energies can be several meV off.", "Spins are parallel out to 3.26 Å, and opposed in all of the Sc1–Zr pairs at 4.19 Å and in none of the Sc1–Sc1 pairs at 4.55 Å. The spins form alternating (1 0 −1) layers, 3.7 Å apart.", "This is the lowest state found from 30 collinear starts. The list's distances and energies, per magnetic atom, are from rougher runs with fewer k-points, on the structure relaxed from parallel spins. With the two compared states relaxed and with the full k-points, this state lies 13.9 meV per magnetic atom below parallel spins. The list leaves out further states, from +8.1 up. The atoms that count as magnetic here are 1/3 of the Sc and all of the Zr."]}}